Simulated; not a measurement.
{"title": "A matched pair for the selective deposition of Ru: Ru(EtCp)₂, with no inhibitor, on TiN(100) and on Si₃N₄", "precursor": "Ru(EtCp)₂ [bis(ethylcyclopentadienyl)ruthenium]", "co-reactant": "H₂ [hydrogen]", "series": ["Selective deposition: each precursor, with no inhibitor, on two surfaces. The first is bare TiN(100), and the second is amorphous Si₃N₄ with 4.3 NH₂ and 4.3 NH per nm²"], "method": "Plane-wave PAW DFT, on periodic slabs. Learned potentials quenched any glass and proposed the poses and paths, and r²SCAN+rVV10 refined the lowest, so it gives the structures, bond lengths and charges. The other functionals' energies are single points on those structures, with hybrids only where the slab has a gap. A lower pose or path may exist, and only a few sorts of first reaction were searched.", "known_errors": "Such calculations failed our test of whether they predict a measured selectivity. A kinetic rule, which we fixed beforehand, turned their energies into a call of growth on one surface, on the other, or with no selectivity. It was right for 22 of 50 published cases (44%), where always saying “no selectivity” is right for 25. Of the 25 selective cases it got 6 and had 3 backwards, and it called 9 of the other 25 selective. Where all the functionals agreed it was right for 19 of 38. On 24 further cases it got 11, as does that same guess. This tests the slabs, the energies and that rule together, and says nothing of any one energy's accuracy. The simpler comparisons of rates that are given here weren't tested themselves, and neither they nor the methods' agreement should be read as a forecast of whether or where a film grows. Each surface is one small, ideal patch, which is taken to stay as it is. A rate is that of the most reactive site that was found, however scarce, so a face with few such sites can seem as reactive as one with many. Steps, grain boundaries, dirt, later reactions, the precursor's decomposition in the gas and the growth of nuclei are left out, so a ratio of first steps' rates isn't a film's selectivity. This method's transition states missed our check against measurements: r²SCAN+rVV10 put 18 of 19, mostly of small molecules on silicon and metals, lower against the gas than experiments do, and was off by 0.38 eV on average (76% of their mean size, or 3.7 decades in a rate at 250 °C), and rev-vdW-DF2 by 0.30 eV (59%). A second check judged r²SCAN+rVV10's mean errors by pass marks that we fixed beforehand. Its measurements are mostly of small molecules, and its desorptions mostly of weakly bound ones, near 200 K. The 55 free-energy barriers to desorption from metals were 22% off, mostly too high, which passes, but is no better than guessing one value for all (rev-vdW-DF2 was 30% off, mostly too low, and misses). Without Au and Ag r²SCAN+rVV10's error is 32%, which would miss. The 31 on bare oxides and graphite were 18% off, which passes (rev-vdW-DF2 was 29% off, and misses). The 20 prefactors of desorption were 1.5 decades off, mostly too high, which only just passes, but is no better than guessing one value for all. The 16 free-energy barriers to a first reaction on metals were 26% off, mostly too low, which misses (rev-vdW-DF2 was 26% off, mostly too low, and misses). The 14 free-energy barriers to a layer's decomposition on metals were 51% off, mostly too high, which misses, and is no better than guessing one value for all (rev-vdW-DF2 was 50% off, and misses). The worst was four times too high, in a perfect layer that left its fragments no free site, and 3 more layers gave no value. The 10 chances that a precursor reacts at a collision were 4.2 decades off, too high in 8, which misses, and is no better than guessing one value for all (rev-vdW-DF2 was 4.0 decades off, too high in 8, and misses). About half of those references are our estimates from the dose that saturates a face, whereas the calculation is for its best site. The 12 chances that H₂ or CH₄ reacts at a collision with a metal were 1.6 decades off, too high in 12, which passes (rev-vdW-DF2 was 1.0 decades off, too high in 10, and passes). The 43 full layers' densities were 27% off, which misses. On metals the outcome was right for 42 of 43 molecules that react on heating, and 18 of 27 that leave whole, which misses. Another 5 of its slowest cases hadn't ended. No rate was checked for a precursor of Mo, Ru or Hf, on a native oxide, or for any precursor on a layer. The Si₃N₄ slab isn't in its lowest form. The values here count from the slab as it was prepared, unless they say otherwise.", "definitions": "Energies are electronic ones, in eV, with no zero-point term. A binding energy, a top and a reaction energy count from the surface and the molecule apart, and are negative where they lie lower. A reaction's top is its highest saddle, or what stands in for one, and its products may lie higher still. Its barrier is that top above the whole molecule's bound state, as it's given. No barrier was searched between that state and the gas or a path's start, so the desorption barrier is taken as the binding's size. A reaction's values are those of the site where its path was followed, and its product may lie lower at another. A table of the fastest reaction's rates takes each method's own fastest at each temperature. A star marks what is bound to the surface, and ·H a molecule or ligand that has taken up a hydrogen.", "rates": {"about": "Rates are by transition-state theory, from each named method's energies on r²SCAN+rVV10's structures, with a value for each temperature. The spread is the range of the methods' logarithms. rev-vdW-DF2 and optB88-vdW are close kin, so their agreement shows little. Gases are ideal, with their translation, rigid rotation, symmetry number and spin. Calculated vibrations are r²SCAN+rVV10's harmonic ones, of the whole molecule and of the surface's light atoms that it engages. A small imaginary one counts as real, and any under 50 cm⁻¹ is raised to that. Estimated vibrations come from a rule of ours, which turns a gas's rigid motions into soft vibrations and is fitted to calculated ones, so their prefactors are only typical ones. On 919 calculated states, most of them outside that fit, it misses the free energy's thermal part by 12% on average (about 13-fold in a rate at 280 °C), and by far more with bulky ligands, so it's shifted to match a like calculated state where there is one. Where H₂ meets a precursor's fragment, the estimate for a top or an added product is instead the median of the like calculated ones, which misses those by 7% on average. Every site is taken to cover 0.2 nm², to match the calculated one, to ignore its neighbours and to trap each molecule that strikes it while it's empty. Desorption follows from that by detailed balance. “At once” marks a constant over kT/h, about 10¹³ s⁻¹, where this theory fails and no spread is given. A reaction's rate is how fast an unreacted site is converted for good, if that were its only reaction. A product can fall back until its by-product leaves, or until a further step uses it up, which is assumed to take a second. Only the time that a site spends unreacted is counted, so a rate can exceed that step's. An H atom that splits off an arriving molecule on a metal is assumed not to return. The rate includes the wait for a molecule, so it can't exceed the collisions, and methods that all reach that limit may still differ on the barrier. Tunnelling, other conformers and a weakly bound molecule's free gliding are left out, so the spread isn't the whole error. These are single steps on an ideal face, and not rates of growth.", "celsius": [150, 250, 350], "pressures_Pa": {"precursor": 10, "co-reactant": 100}}, "surfaces": {"TiN(100)": {"is": "bare TiN(100)", "work_function_eV": {"r²SCAN+rVV10": 2.79}}, "Si₃N₄": {"is": "amorphous Si₃N₄ with 4.3 NH₂ and 4.3 NH per nm²", "note": "This is one patch of 1.2 nm² of one glass, whose sites differ from each other and from other patches'. Its top has tetrahedra that share an edge, which may be unusually reactive.", "slab's_band_edges_from_the_vacuum_eV": {"r²SCAN+rVV10": {"highest_filled": -4.53, "lowest_empty": -0.76}, "HSE06-D3(BJ)": {"highest_filled": -5.15, "lowest_empty": -0.75}}}}, "precursor_on_the_clean_surfaces": {"TiN(100)": {"cell": "1.16 nm², 104 atoms before the gas, 3×3 k-points and 510 eV", "doubts": ["Some of these results are doubtful; see the notes after them."], "whole_molecule": {"held_by": "no bond or hydrogen bond, going by distances", "shortest_distances_Å": {"its C to the face's Ti": 2.78}, "bader_charge_of_the_bound_molecule_e": -0.08, "binding_energy_eV": {"r²SCAN+rVV10": -1.09, "rev-vdW-DF2": -0.86, "optB88-vdW": -1.1, "spread": "0.24 eV (22%)"}, "vibrations": "calculated", "desorption": {"log10_prefactor_per_second_at_250_C": 17.9, "log10_rate_constant_per_second": {"r²SCAN+rVV10": [5.9, 8.2, 9.8], "rev-vdW-DF2": [8.6, 10.4, 11.6], "optB88-vdW": [5.8, 8.2, 9.7], "spread": [2.8, 2.2, 1.9]}}}, "fastest_reaction_by_r²SCAN+rVV10_at_250_C": {"equation": "Ru(EtCp)₂ → C₁₄H₁₇Ru* + H*, by C–H scission, on the face's metal atoms", "doubts": ["Some of these results are doubtful; see the notes after them."], "sort": "scission of one of its C–H bonds on the face's metal atoms", "lengths_at_its_top_Å": {"C–H, parting": 2.07}, "bader_charge_of_the_gas's_atoms_at_its_end_e": -1.14, "barrier_eV": {"r²SCAN+rVV10": 1.41, "rev-vdW-DF2": 1.35, "optB88-vdW": 1.31, "spread": "0.10 eV (7%)"}, "top_eV": {"r²SCAN+rVV10": 0.33, "rev-vdW-DF2": 0.49, "optB88-vdW": 0.21, "spread": "0.28 eV (85%)"}, "reaction_energy_eV": {"r²SCAN+rVV10": -0.68, "rev-vdW-DF2": -0.2, "optB88-vdW": -0.58, "spread": "0.48 eV (71%)"}, "vibrations": "calculated", "log10_prefactor_per_second_at_250_C": 13.2, "notes_on_the_results": {"doubts": ["By r²SCAN+rVV10 at 250 °C its H could return within a second, so its rate holds only if that H is carried off.", "On its path the molecule comes near its periodic image, so the values include that contact.", "Its reaction energy is that of a lower form of the product, to which no way was calculated."]}}, "log10_rate_of_the_fastest_reaction_per_site_per_second": {"r²SCAN+rVV10": [-3.4, -2.9, -2.6], "rev-vdW-DF2": [-5.3, -4.5, -3.9], "optB88-vdW": [-2.0, -1.8, -1.6], "spread": [3.3, 2.7, 2.3]}, "other_reactions": [{"equation": "Ru(EtCp)₂ → C₁₄H₁₇Ru* + H*, by C–H scission, with the H going to the face's N", "doubts": ["Some of these results are doubtful; see the notes after them."], "r²SCAN+rVV10": {"top_eV": -0.11, "reaction_energy_eV": -0.38}, "notes_on_the_results": {"doubts": ["At 250 °C its product mostly falls back.", "On its path the molecule comes near its periodic image, so the values include that contact."]}}, {"equation": "Ru(EtCp)₂ → Ru(EtCp)* + EtCp*", "r²SCAN+rVV10": {"top_eV": 1.11, "reaction_energy_eV": -1.98}}], "notes_on_the_results": {"doubts": ["The program warned of the electronic state or energy of the bound molecule (density in vacuum)."]}}, "Si₃N₄": {"cell": "1.16 nm², 105 atoms before the gas, 1×1 k-points and 510 eV", "doubts": ["Some of these results are doubtful; see the notes after them."], "whole_molecule": {"held_by": "no bond or hydrogen bond, going by distances", "shortest_distances_Å": {"its H to the face's Si": 2.65}, "bader_charge_of_the_bound_molecule_e": -0.01, "binding_energy_eV": {"r²SCAN+rVV10": -0.91, "rev-vdW-DF2": -0.8, "optB88-vdW": -1.08, "HSE06-D3(BJ)": -1.05, "ωB97M-V": -1.04, "spread": "0.28 eV (31%)"}, "vibrations": "calculated", "desorption": {"log10_prefactor_per_second_at_250_C": 17.6, "log10_rate_constant_per_second": {"r²SCAN+rVV10": [8.0, 9.8, 11.0], "rev-vdW-DF2": [9.3, 10.9, 12.0], "optB88-vdW": [6.0, 8.2, 9.7], "HSE06-D3(BJ)": [6.3, 8.5, 9.9], "ωB97M-V": [6.5, 8.6, 10.0], "spread": [3.3, 2.7, 2.3]}}}, "fastest_reaction_by_r²SCAN+rVV10_at_250_C": {"equation": "N–H* + Ru(EtCp)₂ → N–Ru(EtCp)* + EtCpH", "doubts": ["Some of these results are doubtful; see the notes after them."], "sort": "exchange of its EtCp with the face's N–H", "lengths_at_its_top_Å": {"N–H, parting": 1.43, "H–C, forming": 1.29, "Ru–N, forming": 2.11}, "barrier_eV": {"r²SCAN+rVV10": 2.53, "rev-vdW-DF2": 2.42, "optB88-vdW": 2.37, "HSE06-D3(BJ)": 2.73, "ωB97M-V": 3.03, "spread": "0.66 eV (26%)"}, "top_eV": {"r²SCAN+rVV10": 1.61, "rev-vdW-DF2": 1.62, "optB88-vdW": 1.29, "HSE06-D3(BJ)": 1.68, "ωB97M-V": 1.99, "spread": "0.70 eV (43%)"}, "reaction_energy_with_the_by_product_in_the_gas_eV": {"r²SCAN+rVV10": 1.74, "rev-vdW-DF2": 1.67, "optB88-vdW": 1.47, "HSE06-D3(BJ)": 1.69, "ωB97M-V": 1.82, "spread": "0.35 eV (20%)"}, "desorption_barrier_of_the_by_product_eV": {"r²SCAN+rVV10": 0.66, "rev-vdW-DF2": 0.56, "optB88-vdW": 0.74, "HSE06-D3(BJ)": 0.54, "ωB97M-V": 0.48, "spread": "0.26 eV (39%)"}, "vibrations": "calculated", "log10_prefactor_per_second_at_250_C": 12.3, "notes_on_the_results": {"doubts": ["A stretch of its way has no located saddle, and a higher one may lie there.", "A path with a saddle 0.18 eV lower was passed over, for its poorer product or its other stages."]}}, "log10_rate_of_the_fastest_reaction_per_site_per_second": {"r²SCAN+rVV10": [-20.0, -16.4, -14.0], "rev-vdW-DF2": [-20.1, -16.5, -14.1], "optB88-vdW": [-16.2, -13.4, -11.4], "HSE06-D3(BJ)": [-20.8, -17.1, -14.5], "ωB97M-V": [-24.4, -20.1, -17.0], "spread": [8.2, 6.7, 5.6]}, "notes_on_the_results": {"doubts": ["The bound molecule comes within 2.7 Å of its periodic image, so its energy includes that contact."]}}}, "co_reactant_on_the_clean_surface": {"TiN(100)": {"cell": "1.16 nm², 104 atoms before the gas, 3×3 k-points and 510 eV", "whole_molecule": {"held_by": "no bond or hydrogen bond, going by distances", "shortest_distances_Å": {"its H to the face's Ti": 2.24}, "bader_charge_of_the_bound_molecule_e": -0.02, "binding_energy_eV": {"r²SCAN+rVV10": -0.18, "rev-vdW-DF2": -0.12, "optB88-vdW": -0.13, "spread": "0.06 eV (33%)"}, "vibrations": "calculated", "desorption": {"log10_rate_constant_per_second": {"r²SCAN+rVV10": ["at once", "at once", "at once"], "rev-vdW-DF2": ["at once", "at once", "at once"], "optB88-vdW": ["at once", "at once", "at once"]}}}, "fastest_reaction_by_r²SCAN+rVV10_at_250_C": {"equation": "H₂ → H* + H*, on the face's metal atoms", "doubts": ["Some of these results are doubtful; see the notes after them."], "sort": "scission of its H–H bond on the face's metal atoms", "lengths_at_its_top_Å": {"H–H, parting": 1.4}, "bader_charge_of_the_gas's_atoms_at_its_end_e": -1.01, "barrier_eV": {"r²SCAN+rVV10": 1.18, "rev-vdW-DF2": 1.27, "optB88-vdW": 1.26, "spread": "0.09 eV (8%)"}, "top_eV": {"r²SCAN+rVV10": 1.01, "rev-vdW-DF2": 1.16, "optB88-vdW": 1.13, "spread": "0.15 eV (15%)"}, "reaction_energy_eV": {"r²SCAN+rVV10": 0.34, "rev-vdW-DF2": 0.64, "optB88-vdW": 0.52, "spread": "0.30 eV (88%)"}, "vibrations": "calculated", "log10_prefactor_per_second_at_250_C": 12.2, "notes_on_the_results": {"doubts": ["By r²SCAN+rVV10 at 250 °C its H could return within a second, so its rate holds only if that H is carried off."]}}, "log10_rate_of_the_fastest_reaction_per_site_per_second": {"r²SCAN+rVV10": [-7.3, -5.1, -3.6], "rev-vdW-DF2": [-9.1, -6.6, -4.8], "optB88-vdW": [-8.8, -6.3, -4.6], "spread": [1.8, 1.5, 1.2]}, "other_reactions": [{"equation": "H₂ → H* + H*, with one H going to the face's N", "r²SCAN+rVV10": {"top_eV": 0.68, "reaction_energy_eV": 0.59}, "notes_on_the_results": {"doubts": ["At 250 °C its product mostly falls back."]}}]}}, "co_reactant_on_what_the_precursor_leaves_at_250_C": {"Si₃N₄": {"the_fragment": "It's the product of N–H* + Ru(EtCp)₂ → N–Ru(EtCp)* + EtCpH. The fragment is taken as given. By r²SCAN+rVV10 at 250 °C and 10 Pa it forms at 10^-16.4 s⁻¹ for each site. That first reaction has doubts of its own. An atom that is called the face's may be the fragment's.", "cell": "1.16 nm², 121 atoms before the gas, 1×1 k-points and 510 eV", "whole_molecule": {"held_by": "no bond or hydrogen bond, going by distances", "shortest_distances_Å": {"its H to the face's Si": 3.13}, "bader_charge_of_the_bound_molecule_e": 0.0, "binding_energy_eV": {"r²SCAN+rVV10": -0.11, "rev-vdW-DF2": -0.09, "optB88-vdW": -0.12, "HSE06-D3(BJ)": -0.14, "ωB97M-V": -0.14, "spread": "0.05 eV (45%)"}, "vibrations": "calculated", "desorption": {"log10_prefactor_per_second_at_250_C": 12.9, "log10_rate_constant_per_second": {"r²SCAN+rVV10": [12.6, 12.6, 12.7], "rev-vdW-DF2": [12.9, 12.9, 12.9], "optB88-vdW": [12.6, 12.6, 12.7], "HSE06-D3(BJ)": [12.3, 12.4, 12.5], "ωB97M-V": [12.3, 12.4, 12.5], "spread": [0.6, 0.5, 0.4]}}}, "fastest_reaction_by_r²SCAN+rVV10_at_250_C": {"equation": "Ru(EtCp)* + H₂ → RuH(EtCp)* + H*, with that H on an atom that held the fragment", "doubts": ["Some of these results are doubtful; see the notes after them."], "sort": "scission of its H–H bond across the fragment's bond to the face", "lengths_at_its_top_Å": {"H–H, parting": 0.97, "H–N, forming": 1.52, "Ru–H, forming": 1.75}, "bader_charge_of_the_gas's_atoms_at_its_end_e": 0.04, "barrier_eV": {"r²SCAN+rVV10": 0.38, "rev-vdW-DF2": 0.43, "optB88-vdW": 0.52, "HSE06-D3(BJ)": 0.35, "ωB97M-V": 0.41, "spread": "0.17 eV (45%)"}, "top_eV": {"r²SCAN+rVV10": 0.26, "rev-vdW-DF2": 0.34, "optB88-vdW": 0.41, "HSE06-D3(BJ)": 0.21, "ωB97M-V": 0.27, "spread": "0.20 eV (77%)"}, "reaction_energy_eV": {"r²SCAN+rVV10": -0.49, "rev-vdW-DF2": -0.38, "optB88-vdW": -0.35, "HSE06-D3(BJ)": -0.57, "ωB97M-V": -0.6, "spread": "0.25 eV (51%)"}, "vibrations": "calculated", "log10_prefactor_per_second_at_250_C": 10.4, "notes_on_the_results": {"doubts": ["By r²SCAN+rVV10 at 250 °C its product mostly falls back, so its rate rests on the assumed further step, and would be higher if that is quicker."]}}, "log10_rate_of_the_fastest_reaction_per_site_per_second": {"r²SCAN+rVV10": [-5.8, -6.5, -7.0], "rev-vdW-DF2": [-7.0, -7.5, -7.9], "optB88-vdW": [-7.5, -7.9, -8.2], "HSE06-D3(BJ)": [-4.8, -5.7, -6.3], "ωB97M-V": [-4.4, -5.4, -6.1], "spread": [3.1, 2.5, 2.1]}, "other_reactions": [{"equation": "Ru(EtCp)* + H₂ → RuH* + EtCpH", "r²SCAN+rVV10": {"top_eV": 0.67, "reaction_energy_with_the_by_product_in_the_gas_eV": 3.25, "the_same_with_the_product_settled_to_a_lower_form_which_the_rates_do_not_use_eV": 2.61}, "notes_on_the_results": {"doubts": ["At 250 °C its product mostly falls back."]}}]}}, "comparison": {"about": "These are calculated steps on ideal slabs, and no forecast of whether or where a film grows, even where the methods agree. A rule that we built on such steps called 22 of 50 published cases of selective deposition rightly (44%), where always saying “no selectivity” gets 25. What follows comes from the same states as the rates above. The precursor's uptake is how often an empty site gains it for at least a second. Where the bound molecule stays that long, every collision is assumed to count, less any that a calculated saddle before that state turns back. Otherwise it's the collisions times the chance of its likeliest reaction that leaves its central atom there. It has a range where a product can fall back or carry that atom off, or where the whole molecule, if it ignored its neighbours, would fill most sites but leaves within a second, as the further step that uses that state up takes a second or no time. Where r²SCAN+rVV10 has a by-product leave within that second, its calculated exit is the further step, and gives no range.", "log10_of_the_precursor's_uptake_on_TiN(100)_over_that_on_Si₃N₄": {"r²SCAN+rVV10": ["16.6 to 21.8", "13.5 to 17.7", "11.4 to 15.0"], "rev-vdW-DF2": ["14.8 to 18.7", "12.1 to 15.2", "10.2 to 12.9"], "optB88-vdW": ["14.2 to 17.1", "11.6 to 13.9", "9.8 to 11.8"], "spread": [4.7, 3.8, 3.2]}, "at_250_C": "By r²SCAN+rVV10, on TiN(100) the precursor is taken up by reacting (Ru(EtCp)₂ → C₁₄H₁₇Ru* + H*, by C–H scission, on the face's metal atoms), at about 10^-3 s⁻¹, or at about 10^1 s⁻¹ if the product of another path (Ru(EtCp)₂ → C₁₄H₁₇Ru* + H*, by C–H scission, with the H going to the face's N), which can fall back, is used up at once. On TiN(100) that holds only if the H that it loses doesn't return. On Si₃N₄ the precursor is taken up by reacting (N–H* + Ru(EtCp)₂ → N–Ru(EtCp)* + EtCpH), at under 10^-10 s⁻¹. On Si₃N₄ part of that reaction's way has no calculated top, so the rate may be too high. On Si₃N₄ that reaction may have an easier way than the one that is given, so the rate may be too low. Its calculated uptake is at least tenfold faster on TiN(100) by all 3 methods."}, "run_times": {"about": "Measured hours of all the calculations that this pair draws on, most of which other records share. A card is a GPU.", "programs": ["dft", "dft", "PET-MAD-S 1.6.0", "simple-dftd3 1.7"], "r²SCAN+rVV10": {"core_hours": 733.79, "card_hours": 0.33}, "rev-vdW-DF2": {"core_hours": 49.85}, "optB88-vdW": {"core_hours": 48.23}, "HSE06-D3(BJ)": {"core_hours": 22.2, "card_hours": 0.06}, "ωB97M-V": {"core_hours": 92.78, "card_hours": 0.07}, "searches, and other runs": {"core_hours": 242.0, "card_hours": 0.11}}}